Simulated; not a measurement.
{"formula": "CaPd2As2", "space_group": "P4/nmm", "property": "band gap", "method": {"name": "HSE06, without phonons or spin–orbit coupling", "program": "dft", "known_error": "In our tests HSE06 closed several narrow gaps, of up to 0.3 eV, and an optical one of 0.75 eV. A zero can also be false where the real crystal has a lower symmetry."}, "structure": {"origin_choice": 2, "cell": {"a": 4.339, "c": 10.145}, "sites": [["Ca", "2c", 0.25, 0.25, 0.2483], ["Pd", "2a", 0.75, 0.25, 0], ["Pd", "2c", 0.25, 0.25, 0.6265], ["As", "2b", 0.75, 0.25, 0.5], ["As", "2c", 0.25, 0.25, 0.8661]], "relaxed_in": "r²SCAN", "starting_structure": "a calculated one from the Alexandria database"}, "values": {"band_gap_eV": 0.0}, "measured": ["Measured on CaPd2As2 (ThCr2Si2 type, collapsed tetragonal, I4/mmm): band gap 0 eV (a metal, no gap).", "Measured on CaPd2As2 (I4/mmm): band gap 0 eV (a metal, no gap)."], "ground_state": {"method": "r²SCAN", "program": "dft", "energy_above_hull_meV_per_atom": 35, "band_gap_eV": 0.0, "magnetic_order": "none"}, "notes_on_the_results": {"notes": ["The remaining notes are on the crystal's structure and ground state.", "Another structure of this formula, one from the Materials Project in space group I4/mmm, lies 19 meV per atom below the crystal."]}, "run_times": {"this_property": ["HSE06 single point with band energies (10 atoms, 72 k-points, bands at 4 k-points): 24 s on 16 vCPUs (Intel Xeon)."]}}